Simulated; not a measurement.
{"formula": "Sr2P6O17", "space_group": "P2_1", "property": "Raman spectrum", "method": {"name": "harmonic modes at Γ, from force constants, Born charges and Raman tensors by perturbation theory in r²SCAN, with Placzek's formula for a powder's areas at 532 nm and 300 K, off resonance", "program": "The DFT code, with our own scripts for the modes, their symmetries and their areas", "known_error": "In our tests on 40 insulators, half of 110 measured Raman lines were met within 1.4%, and nine in ten within 7%; the line of largest area was the one that is measured strongest in 8 of 10 crystals (whose spectra we took from memory), and no efficiency was set against a measured one."}, "notes": ["Strongest means of largest area. Widths aren't calculated, and a narrow line may stand taller.", "Only a few kinds of bond are examined in naming a mode's motion, so it may also stretch others.", "Stability away from Γ wasn't calculated.", "The remaining notes are on the crystal's structure and ground state.", "The gap in r²SCAN is typically 20 to 30% too narrow, by our tests."], "structure": {"cell": {"a": 7.189, "b": 13.318, "c": 7.204, "beta": 105.33}, "sites": [["Sr", "2a", 0.19, 0, 0.3784], ["Sr", "2a", 0.2155, 0.7143, 0.6716], ["P", "2a", 0.0134, 0.7799, 0.1016], ["P", "2a", 0.2425, 0.4595, 0.0228], ["P", "2a", 0.2592, 0.4911, 0.4466], ["P", "2a", 0.318, 0.2695, 0.4985], ["P", "2a", 0.3243, 0.9666, 0.8817], ["P", "2a", 0.34, 0.1811, 0.8839], ["O", "2a", 0.079, 0.8212, 0.3], ["O", "2a", 0.0946, 0.552, 0.4727], ["O", "2a", 0.1238, 0.1846, 0.8908], ["O", "2a", 0.1443, 0.5239, 0.8617], ["O", "2a", 0.1464, 0.7505, 0.9882], ["O", "2a", 0.1521, 0.3537, 0.031], ["O", "2a", 0.1693, 0.1924, 0.4134], ["O", "2a", 0.2064, 0.3754, 0.4618], ["O", "2a", 0.2269, 0.979, 0.0359], ["O", "2a", 0.2553, 0.5065, 0.2223], ["O", "2a", 0.2469, 0.9033, 0.7091], ["O", "2a", 0.3517, 0.076, 0.7856], ["O", "2a", 0.3634, 0.2614, 0.7338], ["O", "2a", 0.4564, 0.5155, 0.5623], ["O", "2a", 0.455, 0.435, 0.0198], ["O", "2a", 0.479, 0.1921, 0.0709], ["O", "2a", 0.4942, 0.7748, 0.5459]], "relaxed_in": "r²SCAN", "starting_structure": "a measured one from the Crystallography Open Database"}, "values": {"lines_allowed_by_symmetry": 147, "strongest_line_cm-1": 630, "strongest_line_percent_of_area": 14, "strongest_line_efficiency_1e-9_per_cm_per_sr": 26, "total_efficiency_1e-9_per_cm_per_sr": 190, "lines": [{"frequency_cm-1": 46, "symmetry": "A", "area_percent_of_strongest": null, "kinetic_energy_and_motion": "O 41%, Sr 36%, P 23%"}, {"frequency_cm-1": 49, "symmetry": "A", "area_percent_of_strongest": null, "kinetic_energy_and_motion": "O 49%, Sr 26%, P 25%"}, {"frequency_cm-1": 55, "symmetry": "A", "area_percent_of_strongest": "<1", "kinetic_energy_and_motion": "O 69%, Sr 19%"}, {"frequency_cm-1": 61, "symmetry": "B", "area_percent_of_strongest": 1, "kinetic_energy_and_motion": "O 47%, Sr 38%"}, {"frequency_cm-1": 63, "symmetry": "A", "area_percent_of_strongest": 5, "kinetic_energy_and_motion": "O 40%, Sr 39%, P 21%"}, {"frequency_cm-1": 68, "symmetry": "A", "area_percent_of_strongest": 2, "kinetic_energy_and_motion": "O 40%, Sr 38%, P 22%"}, {"frequency_cm-1": 78, "symmetry": "B", "area_percent_of_strongest": "<1", "kinetic_energy_and_motion": "O 63%, Sr 21%, P 17%"}, {"frequency_cm-1": 81, "symmetry": "B", "area_percent_of_strongest": "<1", "kinetic_energy_and_motion": "O 44%, Sr 38%, P 18%"}, {"frequency_cm-1": 86, "symmetry": "A", "area_percent_of_strongest": 3, "kinetic_energy_and_motion": "O 51%, Sr 29%, P 20%"}, {"frequency_cm-1": 87, "symmetry": "B", "area_percent_of_strongest": 1, "kinetic_energy_and_motion": "O 76%, P 17%"}, {"frequency_cm-1": 90, "symmetry": "A", "area_percent_of_strongest": 11, "kinetic_energy_and_motion": "O 64%, P 19%, Sr 17%"}, {"frequency_cm-1": 91, "symmetry": "B", "area_percent_of_strongest": 2, "kinetic_energy_and_motion": "O 56%, Sr 24%, P 20%"}, {"frequency_cm-1": 98, "symmetry": "B", "area_percent_of_strongest": 2, "kinetic_energy_and_motion": "O 64%, P 26%"}, {"frequency_cm-1": 102, "symmetry": "B", "area_percent_of_strongest": 1, "kinetic_energy_and_motion": "Sr 55%, O 37%"}, {"frequency_cm-1": 102, "symmetry": "A", "area_percent_of_strongest": 2, "kinetic_energy_and_motion": "O 83%"}, {"frequency_cm-1": 110, "symmetry": "A", "area_percent_of_strongest": "<1", "kinetic_energy_and_motion": "O 54%, Sr 27%, P 19%"}, {"frequency_cm-1": 112, "symmetry": "B", "area_percent_of_strongest": "<1", "kinetic_energy_and_motion": "O 72%, P 20%"}, {"frequency_cm-1": 114, "symmetry": "B", "area_percent_of_strongest": "<1", "kinetic_energy_and_motion": "O 56%, Sr 36%"}, {"frequency_cm-1": 123, "symmetry": "A", "area_percent_of_strongest": 5, "kinetic_energy_and_motion": "O 63%, Sr 26%"}, {"frequency_cm-1": 123, "symmetry": "B", "area_percent_of_strongest": "<1", "kinetic_energy_and_motion": "O 69%, P 17%"}, {"frequency_cm-1": 128, "symmetry": "A", "area_percent_of_strongest": 4, "kinetic_energy_and_motion": "O 69%, P 18%"}, {"frequency_cm-1": 133, "symmetry": "A", "area_percent_of_strongest": "<1", "kinetic_energy_and_motion": "O 57%, Sr 29%"}, {"frequency_cm-1": 135, "symmetry": "B", "area_percent_of_strongest": 3, "kinetic_energy_and_motion": "O 53%, Sr 27%, P 21%"}, {"frequency_cm-1": 138, "symmetry": "A", "area_percent_of_strongest": 2, "kinetic_energy_and_motion": "O 51%, Sr 40%"}, {"frequency_cm-1": 141, "symmetry": "B", "area_percent_of_strongest": 1, "kinetic_energy_and_motion": "O 48%, Sr 38%"}, {"frequency_cm-1": 144, "symmetry": "B", "area_percent_of_strongest": 1, "kinetic_energy_and_motion": "O 66%, P 20%"}, {"frequency_cm-1": 149, "symmetry": "A", "area_percent_of_strongest": 4, "kinetic_energy_and_motion": "O 58%, Sr 30%"}, {"frequency_cm-1": 153, "symmetry": "B", "area_percent_of_strongest": 2, "kinetic_energy_and_motion": "O 55%, Sr 35%"}, {"frequency_cm-1": 153, "symmetry": "A", "area_percent_of_strongest": 3, "kinetic_energy_and_motion": "O 72%, P 20%"}, {"frequency_cm-1": 157, "symmetry": "B", "area_percent_of_strongest": 2, "kinetic_energy_and_motion": "O 62%, Sr 26%"}, {"frequency_cm-1": 160, "symmetry": "A", "area_percent_of_strongest": 1, "kinetic_energy_and_motion": "O 47%, Sr 41%"}, {"frequency_cm-1": 163, "symmetry": "B", "area_percent_of_strongest": 1, "kinetic_energy_and_motion": "O 51%, Sr 39%"}, {"frequency_cm-1": 168, "symmetry": "A", "area_percent_of_strongest": 2, "kinetic_energy_and_motion": "O 53%, Sr 39%"}, {"frequency_cm-1": 172, "symmetry": "B", "area_percent_of_strongest": 5, "kinetic_energy_and_motion": "O 60%, Sr 25%, P 15%"}, {"frequency_cm-1": 179, "symmetry": "A", "area_percent_of_strongest": 3, "kinetic_energy_and_motion": "O 53%, Sr 30%, P 17%"}, {"frequency_cm-1": 182, "symmetry": "B", "area_percent_of_strongest": 1, "kinetic_energy_and_motion": "O 71%, Sr 17%"}, {"frequency_cm-1": 182, "symmetry": "A", "area_percent_of_strongest": 2, "kinetic_energy_and_motion": "O 70%, Sr 18%"}, {"frequency_cm-1": 184, "symmetry": "B", "area_percent_of_strongest": 1, "kinetic_energy_and_motion": "O 73%, Sr 17%"}, {"frequency_cm-1": 188, "symmetry": "A", "area_percent_of_strongest": 4, "kinetic_energy_and_motion": "O 72%, Sr 17%"}, {"frequency_cm-1": 195, "symmetry": "A", "area_percent_of_strongest": 4, "kinetic_energy_and_motion": "O 85%"}, {"frequency_cm-1": 197, "symmetry": "B", "area_percent_of_strongest": 3, "kinetic_energy_and_motion": "O 48%, Sr 40%"}, {"frequency_cm-1": 201, "symmetry": "B", "area_percent_of_strongest": 7, "kinetic_energy_and_motion": "O 80%, P 16%"}, {"frequency_cm-1": 201, "symmetry": "A", "area_percent_of_strongest": 3, "kinetic_energy_and_motion": "O 58%, Sr 32%"}, {"frequency_cm-1": 238, "symmetry": "B", "area_percent_of_strongest": 1, "kinetic_energy_and_motion": "O 82%, P 17%"}, {"frequency_cm-1": 242, "symmetry": "A", "area_percent_of_strongest": 12, "kinetic_energy_and_motion": "O 78%, P 21%"}, {"frequency_cm-1": 244, "symmetry": "A", "area_percent_of_strongest": 5, "kinetic_energy_and_motion": "O 83%, P 16%"}, {"frequency_cm-1": 259, "symmetry": "B", "area_percent_of_strongest": 2, "kinetic_energy_and_motion": "O 83%, P 16%"}, {"frequency_cm-1": 266, "symmetry": "A", "area_percent_of_strongest": 5, "kinetic_energy_and_motion": "O 91%"}, {"frequency_cm-1": 270, "symmetry": "B", "area_percent_of_strongest": 1, "kinetic_energy_and_motion": "O 92%"}, {"frequency_cm-1": 278, "symmetry": "B", "area_percent_of_strongest": "<1", "kinetic_energy_and_motion": "O 84%, P 16%"}, {"frequency_cm-1": 282, "symmetry": "A", "area_percent_of_strongest": 16, "kinetic_energy_and_motion": "O 85%"}, {"frequency_cm-1": 295, "symmetry": "A", "area_percent_of_strongest": 13, "kinetic_energy_and_motion": "O 91%"}, {"frequency_cm-1": 297, "symmetry": "B", "area_percent_of_strongest": 6, "kinetic_energy_and_motion": "O 91%"}, {"frequency_cm-1": 308, "symmetry": "B", "area_percent_of_strongest": 1, "kinetic_energy_and_motion": "O 87%"}, {"frequency_cm-1": 309, "symmetry": "A", "area_percent_of_strongest": 8, "kinetic_energy_and_motion": "O 87%"}, {"frequency_cm-1": 319, "symmetry": "A", "area_percent_of_strongest": 7, "kinetic_energy_and_motion": "O 87%"}, {"frequency_cm-1": 320, "symmetry": "B", "area_percent_of_strongest": 6, "kinetic_energy_and_motion": "O 82%, P 17%"}, {"frequency_cm-1": 331, "symmetry": "A", "area_percent_of_strongest": 21, "kinetic_energy_and_motion": "O 84%, P 16%"}, {"frequency_cm-1": 334, "symmetry": "B", "area_percent_of_strongest": 3, "kinetic_energy_and_motion": "O 86%"}, {"frequency_cm-1": 346, "symmetry": "A", "area_percent_of_strongest": 16, "kinetic_energy_and_motion": "O 89%"}, {"frequency_cm-1": 351, "symmetry": "A", "area_percent_of_strongest": 6, "kinetic_energy_and_motion": "O 81%, P 19%"}, {"frequency_cm-1": 351, "symmetry": "B", "area_percent_of_strongest": 1, "kinetic_energy_and_motion": "O 92%"}, {"frequency_cm-1": 360, "symmetry": "B", "area_percent_of_strongest": 2, "kinetic_energy_and_motion": "O 88%"}, {"frequency_cm-1": 363, "symmetry": "B", "area_percent_of_strongest": "<1", "kinetic_energy_and_motion": "O 85%"}, {"frequency_cm-1": 367, "symmetry": "A", "area_percent_of_strongest": 4, "kinetic_energy_and_motion": "O 86%"}, {"frequency_cm-1": 375, "symmetry": "A", "area_percent_of_strongest": 12, "kinetic_energy_and_motion": "O 82%, P 18%"}, {"frequency_cm-1": 379, "symmetry": "B", "area_percent_of_strongest": 5, "kinetic_energy_and_motion": "O 82%, P 18%"}, {"frequency_cm-1": 390, "symmetry": "B", "area_percent_of_strongest": "<1", "kinetic_energy_and_motion": "O 85%, P 15%"}, {"frequency_cm-1": 396, "symmetry": "A", "area_percent_of_strongest": "<1", "kinetic_energy_and_motion": "O 93%"}, {"frequency_cm-1": 402, "symmetry": "A", "area_percent_of_strongest": 3, "kinetic_energy_and_motion": "O 83%, P 17%"}, {"frequency_cm-1": 403, "symmetry": "B", "area_percent_of_strongest": "<1", "kinetic_energy_and_motion": "O 83%, P 16%"}, {"frequency_cm-1": 410, "symmetry": "A", "area_percent_of_strongest": 6, "kinetic_energy_and_motion": "O 82%, P 18%"}, {"frequency_cm-1": 423, "symmetry": "B", "area_percent_of_strongest": "<1", "kinetic_energy_and_motion": "O 83%, P 16%"}, {"frequency_cm-1": 430, "symmetry": "A", "area_percent_of_strongest": 3, "kinetic_energy_and_motion": "O 74%, P 25%"}, {"frequency_cm-1": 432, "symmetry": "B", "area_percent_of_strongest": "<1", "kinetic_energy_and_motion": "O 74%, P 26%"}, {"frequency_cm-1": 440, "symmetry": "B", "area_percent_of_strongest": 2, "kinetic_energy_and_motion": "O 76%, P 24%"}, {"frequency_cm-1": 444, "symmetry": "A", "area_percent_of_strongest": 12, "kinetic_energy_and_motion": "O 71%, P 28%"}, {"frequency_cm-1": 450, "symmetry": "B", "area_percent_of_strongest": "<1", "kinetic_energy_and_motion": "O 69%, P 30%"}, {"frequency_cm-1": 451, "symmetry": "A", "area_percent_of_strongest": 2, "kinetic_energy_and_motion": "O 75%, P 24%"}, {"frequency_cm-1": 456, "symmetry": "A", "area_percent_of_strongest": 2, "kinetic_energy_and_motion": "O 71%, P 29%"}, {"frequency_cm-1": 459, "symmetry": "B", "area_percent_of_strongest": 1, "kinetic_energy_and_motion": "O 75%, P 24%"}, {"frequency_cm-1": 467, "symmetry": "A", "area_percent_of_strongest": "<1", "kinetic_energy_and_motion": "O 66%, P 33%"}, {"frequency_cm-1": 469, "symmetry": "B", "area_percent_of_strongest": "<1", "kinetic_energy_and_motion": "O 78%, P 22%"}, {"frequency_cm-1": 481, "symmetry": "B", "area_percent_of_strongest": 1, "kinetic_energy_and_motion": "O 70%, P 30%"}, {"frequency_cm-1": 484, "symmetry": "A", "area_percent_of_strongest": 3, "kinetic_energy_and_motion": "O 67%, P 33%"}, {"frequency_cm-1": 489, "symmetry": "A", "area_percent_of_strongest": 3, "kinetic_energy_and_motion": "O 77%, P 23%"}, {"frequency_cm-1": 493, "symmetry": "B", "area_percent_of_strongest": 2, "kinetic_energy_and_motion": "O 65%, P 34%"}, {"frequency_cm-1": 511, "symmetry": "A", "area_percent_of_strongest": 2, "kinetic_energy_and_motion": "O 66%, P 34%"}, {"frequency_cm-1": 515, "symmetry": "A", "area_percent_of_strongest": 4, "kinetic_energy_and_motion": "O 78%, P 21%"}, {"frequency_cm-1": 517, "symmetry": "B", "area_percent_of_strongest": 2, "kinetic_energy_and_motion": "O 74%, P 26%"}, {"frequency_cm-1": 524, "symmetry": "A", "area_percent_of_strongest": 10, "kinetic_energy_and_motion": "O 65%, P 35%"}, {"frequency_cm-1": 528, "symmetry": "B", "area_percent_of_strongest": 3, "kinetic_energy_and_motion": "O 70%, P 30%"}, {"frequency_cm-1": 542, "symmetry": "B", "area_percent_of_strongest": 1, "kinetic_energy_and_motion": "O 74%, P 25%"}, {"frequency_cm-1": 545, "symmetry": "A", "area_percent_of_strongest": 2, "kinetic_energy_and_motion": "O 72%, P 28%"}, {"frequency_cm-1": 548, "symmetry": "B", "area_percent_of_strongest": "<1", "kinetic_energy_and_motion": "O 66%, P 33%"}, {"frequency_cm-1": 550, "symmetry": "A", "area_percent_of_strongest": 11, "kinetic_energy_and_motion": "O 74%, P 26%"}, {"frequency_cm-1": 556, "symmetry": "B", "area_percent_of_strongest": "<1", "kinetic_energy_and_motion": "O 76%, P 24%"}, {"frequency_cm-1": 575, "symmetry": "A", "area_percent_of_strongest": 1, "kinetic_energy_and_motion": "O 77%, P 22%"}, {"frequency_cm-1": 578, "symmetry": "B", "area_percent_of_strongest": "<1", "kinetic_energy_and_motion": "O 76%, P 24%"}, {"frequency_cm-1": 630, "symmetry": "A", "area_percent_of_strongest": 100, "kinetic_energy_and_motion": "O 58%, P 42%"}, {"frequency_cm-1": 635, "symmetry": "B", "area_percent_of_strongest": "<1", "kinetic_energy_and_motion": "O 52%, P 48%"}, {"frequency_cm-1": 651, "symmetry": "B", "area_percent_of_strongest": "<1", "kinetic_energy_and_motion": "O 51%, P 49%"}, {"frequency_cm-1": 658, "symmetry": "A", "area_percent_of_strongest": 27, "kinetic_energy_and_motion": "P 51%, O 49%"}, {"frequency_cm-1": 688, "symmetry": "A", "area_percent_of_strongest": 2, "kinetic_energy_and_motion": "P 51%, O 49%"}, {"frequency_cm-1": 689, "symmetry": "B", "area_percent_of_strongest": "<1", "kinetic_energy_and_motion": "P 53%, O 47%"}, {"frequency_cm-1": 716, "symmetry": "A", "area_percent_of_strongest": 3, "kinetic_energy_and_motion": "P 59%, O 41%"}, {"frequency_cm-1": 728, "symmetry": "B", "area_percent_of_strongest": "<1", "kinetic_energy_and_motion": "P 53%, O 47%"}, {"frequency_cm-1": 739, "symmetry": "A", "area_percent_of_strongest": 3, "kinetic_energy_and_motion": "P 60%, O 40%; stretches P–O"}, {"frequency_cm-1": 741, "symmetry": "B", "area_percent_of_strongest": 1, "kinetic_energy_and_motion": "P 59%, O 41%; stretches P–O"}, {"frequency_cm-1": 765, "symmetry": "B", "area_percent_of_strongest": "<1", "kinetic_energy_and_motion": "P 64%, O 36%; stretches P–O"}, {"frequency_cm-1": 768, "symmetry": "A", "area_percent_of_strongest": 3, "kinetic_energy_and_motion": "P 58%, O 42%; stretches P–O"}, {"frequency_cm-1": 774, "symmetry": "A", "area_percent_of_strongest": "<1", "kinetic_energy_and_motion": "P 52%, O 48%; stretches P–O"}, {"frequency_cm-1": 783, "symmetry": "B", "area_percent_of_strongest": 1, "kinetic_energy_and_motion": "P 52%, O 48%; stretches P–O"}, {"frequency_cm-1": 931, "symmetry": "A", "area_percent_of_strongest": "<1", "kinetic_energy_and_motion": "O 78%, P 22%; stretches P–O"}, {"frequency_cm-1": 940, "symmetry": "A", "area_percent_of_strongest": "<1", "kinetic_energy_and_motion": "O 78%, P 22%; stretches P–O"}, {"frequency_cm-1": 942, "symmetry": "B", "area_percent_of_strongest": "<1", "kinetic_energy_and_motion": "O 81%, P 19%; stretches P–O"}, {"frequency_cm-1": 968, "symmetry": "B", "area_percent_of_strongest": 1, "kinetic_energy_and_motion": "O 76%, P 24%; stretches P–O"}, {"frequency_cm-1": 1010, "symmetry": "B", "area_percent_of_strongest": "<1", "kinetic_energy_and_motion": "O 79%, P 21%; stretches P–O"}, {"frequency_cm-1": 1012, "symmetry": "A", "area_percent_of_strongest": "<1", "kinetic_energy_and_motion": "O 79%, P 21%; stretches P–O"}, {"frequency_cm-1": 1022, "symmetry": "A", "area_percent_of_strongest": 2, "kinetic_energy_and_motion": "O 76%, P 24%; stretches P–O"}, {"frequency_cm-1": 1023, "symmetry": "B", "area_percent_of_strongest": "<1", "kinetic_energy_and_motion": "O 77%, P 23%; stretches P–O"}, {"frequency_cm-1": 1033, "symmetry": "A", "area_percent_of_strongest": 1, "kinetic_energy_and_motion": "O 84%, P 16%; stretches P–O"}, {"frequency_cm-1": 1051, "symmetry": "B", "area_percent_of_strongest": "<1", "kinetic_energy_and_motion": "O 89%; stretches P–O"}, {"frequency_cm-1": 1067, "symmetry": "A", "area_percent_of_strongest": "<1", "kinetic_energy_and_motion": "O 81%, P 19%; stretches P–O"}, {"frequency_cm-1": 1097, "symmetry": "B", "area_percent_of_strongest": "<1", "kinetic_energy_and_motion": "O 80%, P 20%; stretches P–O"}, {"frequency_cm-1": 1100, "symmetry": "A", "area_percent_of_strongest": 1, "kinetic_energy_and_motion": "O 84%, P 16%; stretches P–O"}, {"frequency_cm-1": 1112, "symmetry": "A", "area_percent_of_strongest": 3, "kinetic_energy_and_motion": "O 90%; stretches P–O"}, {"frequency_cm-1": 1112, "symmetry": "B", "area_percent_of_strongest": 1, "kinetic_energy_and_motion": "O 87%; stretches P–O"}, {"frequency_cm-1": 1114, "symmetry": "B", "area_percent_of_strongest": "<1", "kinetic_energy_and_motion": "O 81%, P 19%; stretches P–O"}, {"frequency_cm-1": 1137, "symmetry": "B", "area_percent_of_strongest": 9, "kinetic_energy_and_motion": "O 73%, P 27%; stretches P–O"}, {"frequency_cm-1": 1137, "symmetry": "A", "area_percent_of_strongest": 28, "kinetic_energy_and_motion": "O 76%, P 24%; stretches P–O"}, {"frequency_cm-1": 1145, "symmetry": "A", "area_percent_of_strongest": 51, "kinetic_energy_and_motion": "O 74%, P 26%; stretches P–O"}, {"frequency_cm-1": 1148, "symmetry": "B", "area_percent_of_strongest": 13, "kinetic_energy_and_motion": "O 75%, P 25%; stretches P–O"}, {"frequency_cm-1": 1157, "symmetry": "A", "area_percent_of_strongest": 13, "kinetic_energy_and_motion": "O 76%, P 24%; stretches P–O"}, {"frequency_cm-1": 1157, "symmetry": "B", "area_percent_of_strongest": 4, "kinetic_energy_and_motion": "O 76%, P 24%; stretches P–O"}, {"frequency_cm-1": 1273, "symmetry": "A", "area_percent_of_strongest": 10, "kinetic_energy_and_motion": "O 56%, P 44%; stretches P–O"}, {"frequency_cm-1": 1274, "symmetry": "B", "area_percent_of_strongest": 2, "kinetic_energy_and_motion": "O 56%, P 44%; stretches P–O"}, {"frequency_cm-1": 1282, "symmetry": "A", "area_percent_of_strongest": 16, "kinetic_energy_and_motion": "O 58%, P 42%; stretches P–O"}, {"frequency_cm-1": 1287, "symmetry": "B", "area_percent_of_strongest": 4, "kinetic_energy_and_motion": "O 58%, P 42%; stretches P–O"}, {"frequency_cm-1": 1298, "symmetry": "B", "area_percent_of_strongest": "<1", "kinetic_energy_and_motion": "O 57%, P 43%; stretches P–O"}, {"frequency_cm-1": 1299, "symmetry": "A", "area_percent_of_strongest": 17, "kinetic_energy_and_motion": "O 57%, P 43%; stretches P–O"}, {"frequency_cm-1": 1314, "symmetry": "B", "area_percent_of_strongest": 2, "kinetic_energy_and_motion": "O 56%, P 44%; stretches P–O"}, {"frequency_cm-1": 1316, "symmetry": "A", "area_percent_of_strongest": 6, "kinetic_energy_and_motion": "O 55%, P 45%; stretches P–O"}, {"frequency_cm-1": 1319, "symmetry": "A", "area_percent_of_strongest": 5, "kinetic_energy_and_motion": "O 55%, P 44%; stretches P–O"}, {"frequency_cm-1": 1324, "symmetry": "B", "area_percent_of_strongest": 4, "kinetic_energy_and_motion": "O 56%, P 44%; stretches P–O"}, {"frequency_cm-1": 1333, "symmetry": "A", "area_percent_of_strongest": 28, "kinetic_energy_and_motion": "O 58%, P 42%; stretches P–O"}, {"frequency_cm-1": 1340, "symmetry": "B", "area_percent_of_strongest": "<1", "kinetic_energy_and_motion": "O 57%, P 43%; stretches P–O"}], "optical_modes_by_where_symmetry_allows_them": {"Raman and infrared": "74A + 73B"}, "mean_electronic_permittivity": 2.51}, "ground_state": {"method": "r²SCAN", "program": "dft", "energy_above_hull_meV_per_atom": 0, "magnetic_order": "none"}, "notes_on_the_results": {"notes": ["Its lines under 50 cm⁻¹ aren't counted among the strongest, in the shares or in the efficiencies. They lie close to the laser's own line, and their areas go nearly as the inverse square of an unsure frequency. As calculated, and in percent of the strongest line above 50 cm⁻¹, those areas are 4 at 46 and 15 at 49 cm⁻¹.", "In the vibration at 630 cm⁻¹, with the largest move of an atom taken as 0.1 Å, the first-order changes of length include 0.00 to +0.06 Å for P–O (1.46 to 1.65 Å long, and changing most at 1.62) and −0.04 to +0.01 Å for Sr–O (2.47 to 2.96 Å long, and changing most at 2.57).", "For the three strongest lines above 50 cm⁻¹, the sites with at least 15% of the kinetic energy are: O6 (18%) in the A line at 630 cm⁻¹; O11 (26%), O9 (17%) and P5 (15%) in the A line at 1145 cm⁻¹; O1 (34%) and O5 (16%) in the A line at 1137 cm⁻¹. An element's sites are numbered in the structure's order.", "Polar modes are given at their transverse frequencies, with only the Raman area that is scattered within about 15 cm⁻¹ of those. Their longitudinal and oblique waves scatter at other frequencies, up to 1384 cm⁻¹, and are left out of the lines, the total and the shares."]}, "run_times": {"this_property": ["r²SCAN DFPT Γ-point phonons, permittivity and Born charges with their ground state (50 atoms, 20 k-points, further k-points of its own for the field's response): 7.2 min on 16 vCPUs (AMD EPYC).", "r²SCAN DFPT Raman tensors and χ⁽²⁾ with their ground state (50 atoms, 6 k-points, 24-point k-mesh for the density and further k-points of its own for the field's response): 5.2 min on 16 vCPUs (Intel Xeon).", "Together these used 3.3 vCPU-hours."]}}